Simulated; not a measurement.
{"formula": "KInSnCl6", "space_group": "P312", "property": "refractive index and optical absorption", "method": {"name": "r²SCAN+rVV10 by independent particles, moved to HSE06's gap, without excitons, local fields, phonons or spin–orbit coupling", "program": "dft", "known_error": "In our tests on 54 crystals with direct gaps over 1.2 eV, it missed the refractive index measured below the gap by 3% on average, while Abbe numbers were about a quarter too high, and absorption near the edge was often only half the measured."}, "notes": ["The onsets share the error of HSE06's gap. In our tests on 31 oxides and halides of Zn, Cd, Ga, In, Ge, Sn or Sb, HSE06's gap was nearly always narrower than the measured one, by 0.55 eV on average.", "Coordinates of k are in the reciprocal axes of the conventional cell.", "The remaining notes are on the crystal's structure and ground state.", "The gap of a halide in r²SCAN+rVV10 is typically 25 to 35% too narrow, by our tests."], "structure": {"cell": {"a": 7.033, "c": 6.395}, "sites": [["K", "1a", 0, 0, 0], ["In", "1d", "1/3", "2/3", 0.5], ["Sn", "1f", "2/3", "1/3", 0.5], ["Cl", "6l", 0.0331, 0.3814, 0.2698]], "relaxed_in": "r²SCAN+rVV10", "starting_structure": "a calculated one from the Alexandria database"}, "values": {"refractive_index_at_long_wavelengths": 1.81, "electronic_permittivity": 3.29, "refractive_index_at_589_nm": 1.86, "refractive_index_at_589_nm_by_polarisation": {"across c": 1.88, "along c": 1.83}, "birefringence_at_long_wavelengths": 0.048, "birefringence_at_589_nm": 0.052, "abbe_number": 23, "onset_of_direct_absorption_at_1_per_μm_eV": 4.03, "onset_above_band_gap_eV": 0.38, "onset_of_direct_absorption_at_10_per_μm_eV": 4.83, "direct_absorption_at_589_nm_per_μm": 0, "efficiency_of_an_ideal_solar_cell_0.5_μm_thick_by_direct_absorption_percent": 0.0}, "ground_state": {"method": "r²SCAN+rVV10", "program": "dft", "energy_above_hull_meV_per_atom": 38, "magnetic_order": "none"}, "notes_on_the_results": {"notes": ["Every transition is moved up by 0.70 eV, which makes the least direct gap 4.03 eV, as in HSE06. The band gap in HSE06 is 3.64 eV, and without phonons nothing is absorbed between the two.", "The transition across r²SCAN+rVV10's least direct gap, at a point near k = (0.17, 0, 0), is weak: its Kane energy 2|p|²/m is 0.12 eV, as a mean over polarisations (0.18 across c and 0.00 along c). The first transition at that point whose mean Kane energy is 1 eV or more lies 1.75 eV higher.", "The polarisations' onsets lie close together: their spread, from where one reaches 1 per μm to where all do, is 0.02 eV.", "Up to 11 eV, the mean ε₂, smoothed by 0.1 eV, has peaks of 2.6 at 5.0 eV, 5.2 at 5.5 eV, 5.4 at 7.6 eV and 4.0 at 10.0 eV."]}, "run_times": {"this_property": ["HSE06 single point with band energies (9 atoms, 4×4×4 k-mesh, bands at 4 k-points): 28 s on 16 vCPUs (AMD EPYC).", "r²SCAN+rVV10 single point with independent-particle optics (9 atoms, 80 k-points, 88 bands, k·p interpolation between the k-points): 27 s on 4 vCPUs (AMD EPYC).", "r²SCAN+rVV10 single point with independent-particle optics (9 atoms, 80 k-points, 1 k-point for the optics, 21 empty bands): 22 s on 4 vCPUs (Intel Xeon).", "Together these used 11 vCPU-minutes."]}}